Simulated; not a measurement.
{"subject": "wurtzite CdS with Cl on 6.25% of the S sites (1.2×10²¹ cm⁻³)", "series": ["Dopants on 6.25% of the S sites of wurtzite CdS (1.2×10²¹ cm⁻³)", "Cl on S in wurtzite CdS"], "host": {"name": "wurtzite CdS", "space_group": "P6_3mc", "conventional_vectors_ang": {"a": [2.072, 3.588, 0.0], "b": [2.072, -3.588, 0.0], "c": [0.0, 0.0, -6.736]}, "about": "Its lattice was relaxed beforehand in our DFT code, with r²SCAN+rVV10.", "conduction_edge_at": "Γ", "valence_edge_at": "Γ"}, "cell": {"about": "One neutral dopant in a periodic cell with the undoped lattice, so the dopants form an ordered array, all of them substitutional, with no pairs, clusters or compensating defects. It doesn't show whether so much can be dissolved, or how much of it would be active in a real sample. In particular, one neutral dopant can't form a negative DX centre by taking another's electron.", "formula": "Cd16S15Cl", "nearest_dopants_apart_ang": 8.3, "vectors_ang": [[4.144, 7.177, 0.0], [-4.144, 7.177, 0.0], [0.0, 0.0, 13.472]]}, "structure": {"method": "r²SCAN in VASP 6.6.1 (our patched build), on a k-mesh of 4×4×4, shifted off Γ, with our own optimiser. PBEsol first relaxed 6 starts with no symmetry in a cell of 72 atoms: the dopant on its site, with its neighbours moved out or in, with a bond broken in either of two ways, and shaken. r²SCAN then relaxed the lowest few there, each with the symmetry that it nearly had, and the best once more with no symmetry and a bond stretched. The lowest, and up to three others that might be lower at this concentration, were then relaxed in this cell. A form with less symmetry is taken only if it's lower by about 0.03 eV. In r²SCAN, a dopant whose valence differs from the replaced atom's began with a moment, and unless one is given lost it, or was lower without it. A hybrid's own relaxation, which wasn't run, might trap a carrier that this leaves free.", "site": "S site, beside 4 Cd", "point_group": "3m", "keeps_the_site's_symmetry": true, "dopant's_move_ang": 0.04, "bonds_ang": ["Cd 2.709", "Cd 2.709", "Cd 2.709", "Cd 2.745"], "the_replaced_atom's_bonds_ang": ["Cd 2.532", "Cd 2.532", "Cd 2.532", "Cd 2.538"], "atoms_near_the_dopant_ang": ["Cl 0.000 0.000 0.000", "Cd 0.000 2.548 0.920", "Cd 2.206 -1.274 0.920", "Cd -2.206 -1.274 0.920", "Cd 0.000 0.000 -2.745", "S 0.000 2.416 -3.332", "S 2.092 -1.208 -3.332", "S -2.092 -1.208 -3.332"]}, "lattice_strain": {"method": "r²SCAN in VASP 6.6.1 (our patched build): the doped cell's stress, less the undoped cell's and corrected for the plane waves' cutoff and the forces left on its atoms, over the host's stiffness. This is the strain that would free the cell, to first order, averaged over the dopant's orientations. It includes the free carriers' own effect. The bands below are at the undoped lattice, and the gap's further change is the undoped host's under this strain, in r²SCAN.", "known_error": "Against measured lattices, for 17 dopants in Si, Ge, diamond, GaAs, GaSb and two oxides, the median error in the strain over the dopants' density was 0.25 Å³, or 9%, with every sign right, which passed our check. In those oxides, Nb's in SrTiO₃ was 1% too large, and Sn's in In₂O₃ 37% too small. It has no layered host.", "mean_linear_strain_percent": 0.581, "by_axis_percent": {"across c": 0.495, "along c": 0.754}, "linear_strain_over_the_dopants'_density_ang3": 4.65, "gap's_further_change_eV": -0.048}, "bands": {"method": "Each method is a self-consistent run in VASP 6.6.1 (our patched build) on the structure above, with a Gaussian smearing of 0.08 eV and no spin–orbit coupling. Our own script unfolds its orbitals by projecting them on the host's Bloch states. A doped cell's band edge is where most of the weight of the host's edge state has gone, so the dopant's own states may lie in the gap beyond it. Where the dopant splits degenerate states, an edge or valley is the mean of those that fold onto one k-point of the cell. Changes are from the same cell with no dopant, and an edge's own shift is against the mean potential at the cores of the host's atoms beyond the dopant's neighbours. A share on an atom is that of the weight within all the atoms' spheres. Carriers count as free where over half of their orbital (or 35%, if that gives a whole number of them) lies on the host's few states nearest the edge, or nearly all on its nearest dozen, and the edge itself holds some. Two filled orbitals that share one such state evenly count as one. The plane waves reach 330 eV, with the PAW files Cd_GW, Cl_GW and S_GW. The undoped host's Fermi surface for that many carriers comes from fine k-meshes of its primitive cell, in the same method, at 0 K, and gives the rigid bands' values. The unfolded band's shift and slope at one pair of k-points then give the values with the dopant, and those with the same carriers in a uniform background in its place. Those points lie away from the array's Bragg planes, on HSE06's surface for the nearest of 0.5, 1, 2 or 3 carriers in the cell. An ordered array also slows an orbital just by mixing in the host's states that it folds nearby, as a random alloy wouldn't. So the slope is divided by that which the same mixture of up to 14 of the nearest would have in the rigid bands. The Fermi level and the edges keep the array's repulsion between those states, except among nearly level ones, whose mean is taken. The optical mass is ne²/ε₀ωp², with ωp unscreened, so a measured plasma edge lies lower by about √ε∞. It has no enhancement by phonons. None of these functionals has the carriers' dynamical screening, which narrows a real doped crystal's gap, and only the hybrid has part of their exchange. The absorption edge is the lowest vertical transition that the carriers don't block, whether or not it's allowed, with no excitons or band tails. The band that holds no carriers is taken to shift as its edge does. The array folds host states near the conduction edge onto each other, and the dopant's self-consistent potential mixes them. The scattering potential is the root-mean-square matrix element between those that first become nearly level, about 0.85 eV from the edge and 0.47 Å⁻¹ apart, times the cell's volume. Where a second band is nearly level at the same wavevector, the mean includes the element with it too, which may be zero by symmetry. In the Born approximation the rate of scattering between them goes as its square. It isn't a mobility, and says nothing of scattering between other states. It's left out where the dopant mixes them strongly with further levels.", "known_error": "The masses missed our check against measured plasma energies: for 10 pairs of host and dopant, HSE06's median error was 32%, and the meta-GGAs' 19 to 34%. In HSE06, Mo in In₂O₃ got no mass, and counts as a miss. P in Ge was within 1%, Sn in In₂O₃ about 10% too light, C in GaAs 45% too heavy, and Nb in SrTiO₃ 65% too light. Two labs' masses for Al in ZnO themselves differ by a factor of 1.8. The rise of the absorption edge, or of the Fermi level over the valence edge, missed our check: for 10 donors in oxides and GaN, HSE06's was always above the measured one, by a median of 0.24 eV, or 82%, and the meta-GGAs' by 0.23 to 0.29 eV. It had the right order in 39 of the 41 pairs of one lab's samples that differ by over 0.05 eV. The gap's narrowing by carriers missed our check: for Si in β-Ga₂O₃ and Zn in GaAs, HSE06 gave only about 12% of that inferred from measurements, and the meta-GGAs about 5%. In our tests on F in ZnO and Al in Si, a cutoff of 620 eV with finer grids moved the meta-GGAs' change of gap, Fermi level and mass by at most 1%. For Al in 54 atoms of Si, a finer k-mesh moved HSE06's by 3%, 1% and under 1%. The array's shape matters. For 147 dopants in two shapes of cell, scaled to one concentration, r²SCAN's change of gap differed by a median of 0.012 eV (28% of it), and for one in ten by over 0.04 eV, or more than its own size. Between two shapes of cell, for 120 donors and acceptors in r²SCAN, the dopant's effect on the Fermi level differed by a median of 0.006 eV (2% of its depth), and for one in ten by over 0.04 eV (9%). Its effect on the mass differed by under 4% of the mass for nine in ten.", "HSE06, a screened hybrid": {"k_mesh": "3×3×3, through Γ", "spin": "It was run without spin.", "outcome": "Each dopant gives 1 free electron to the host's conduction band, or 1.2×10²¹ cm⁻³.", "undoped_gap_eV": 2.215, "gap_change_eV": -0.203, "conduction_edge": {"shift_eV": -0.257, "weight_kept_percent": 98, "on_the_dopant_percent": 2.4}, "valence_edge": {"shift_eV": -0.054, "weight_kept_percent": 86, "on_the_dopant_percent": 0.3}, "free_electrons": {"with_the_dopant": {"fermi_level_above_the_conduction_edge_eV": 1.368, "fermi_level_above_the_valence_edge_eV": 3.379, "absorption_edge's_rise_eV": 1.418, "optical_mass_in_electron_masses": 0.475, "unscreened_plasma_energy_eV": 1.9}, "undoped_in_a_uniform_background": {"gap_change_eV": -0.145, "fermi_level_above_the_conduction_edge_eV": 1.424, "absorption_edge's_rise_eV": 1.532, "optical_mass_in_electron_masses": 0.469, "unscreened_plasma_energy_eV": 1.92}, "undoped_with_rigid_bands": {"fermi_level_above_the_conduction_edge_eV": 1.377, "absorption_edge's_rise_eV": 1.63, "optical_mass_in_electron_masses": 0.481, "optical_mass_by_axis": {"across c": 0.492, "along c": 0.459}, "unscreened_plasma_energy_eV": 1.89, "states_at_the_fermi_level_per_eV_cm3": 2.2e+21}}, "band_at_the_fermi_surface": {"slope_over_the_undoped_band's": 1.01, "with_only_the_seven_nearest_put_down_to_the_array": 1.01, "with_the_array's_own_slowing": 0.99, "weight_kept_percent": 94, "on_the_dopant_percent": 4.3, "mostly_in_its_shell": "p", "on_the_replaced_atom_when_undoped_percent": 3.4}, "scattering_potential_for_electrons_eV_ang3": 77.0}, "r²SCAN, a meta-GGA": {"k_mesh": "6×6×6, shifted off Γ", "spin": "It was run without spin.", "outcome": "Each dopant gives 1 free electron to the host's conduction band, or 1.2×10²¹ cm⁻³.", "undoped_gap_eV": 1.659, "gap_change_eV": -0.104, "conduction_edge": {"shift_eV": -0.149, "weight_kept_percent": 98, "on_the_dopant_percent": 2.3}, "valence_edge": {"shift_eV": -0.045, "weight_kept_percent": 86, "on_the_dopant_percent": 0.3}, "free_electrons": {"with_the_dopant": {"fermi_level_above_the_conduction_edge_eV": 1.303, "fermi_level_above_the_valence_edge_eV": 2.858, "absorption_edge's_rise_eV": 1.428, "optical_mass_in_electron_masses": 0.514, "unscreened_plasma_energy_eV": 1.83}, "undoped_in_a_uniform_background": {"gap_change_eV": -0.037, "fermi_level_above_the_conduction_edge_eV": 1.357, "absorption_edge's_rise_eV": 1.548, "optical_mass_in_electron_masses": 0.506, "unscreened_plasma_energy_eV": 1.84}, "undoped_with_rigid_bands": {"fermi_level_above_the_conduction_edge_eV": 1.348, "absorption_edge's_rise_eV": 1.576, "optical_mass_in_electron_masses": 0.507, "optical_mass_by_axis": {"across c": 0.519, "along c": 0.486}, "unscreened_plasma_energy_eV": 1.84, "states_at_the_fermi_level_per_eV_cm3": 2.3e+21}, "rigid_bands'_change_with_spin_orbit_coupling": {"fermi_level's_depth_eV": -0.002, "optical_mass_percent": 0}}, "band_at_the_fermi_surface": {"slope_over_the_undoped_band's": 0.99, "with_only_the_seven_nearest_put_down_to_the_array": 0.98, "with_the_array's_own_slowing": 0.97, "weight_kept_percent": 94, "on_the_dopant_percent": 4.3, "mostly_in_its_shell": "p", "on_the_replaced_atom_when_undoped_percent": 3.4}, "scattering_potential_for_electrons_eV_ang3": 62.0}, "TASK, a meta-GGA made for band gaps": {"k_mesh": "6×6×6, shifted off Γ", "spin": "It was run without spin.", "outcome": "Each dopant gives 1 free electron to the host's conduction band, or 1.2×10²¹ cm⁻³.", "undoped_gap_eV": 2.784, "gap_change_eV": -0.157, "conduction_edge": {"shift_eV": -0.197, "weight_kept_percent": 98, "on_the_dopant_percent": 2.2}, "valence_edge": {"shift_eV": -0.04, "weight_kept_percent": 87, "on_the_dopant_percent": 0.3}, "free_electrons": {"with_the_dopant": {"fermi_level_above_the_conduction_edge_eV": 1.167, "fermi_level_above_the_valence_edge_eV": 3.795, "absorption_edge's_rise_eV": 1.119, "optical_mass_in_electron_masses": 0.534, "unscreened_plasma_energy_eV": 1.79}, "undoped_in_a_uniform_background": {"gap_change_eV": -0.106, "fermi_level_above_the_conduction_edge_eV": 1.227, "absorption_edge's_rise_eV": 1.23, "optical_mass_in_electron_masses": 0.52, "unscreened_plasma_energy_eV": 1.82}, "undoped_with_rigid_bands": {"fermi_level_above_the_conduction_edge_eV": 1.203, "absorption_edge's_rise_eV": 1.312, "optical_mass_in_electron_masses": 0.529, "optical_mass_by_axis": {"across c": 0.548, "along c": 0.494}, "unscreened_plasma_energy_eV": 1.8, "states_at_the_fermi_level_per_eV_cm3": 2.4e+21}}, "band_at_the_fermi_surface": {"slope_over_the_undoped_band's": 0.99, "with_only_the_seven_nearest_put_down_to_the_array": 0.99, "with_the_array's_own_slowing": 0.97, "weight_kept_percent": 92, "on_the_dopant_percent": 3.8, "mostly_in_its_shell": "p", "on_the_replaced_atom_when_undoped_percent": 3.0}, "scattering_potential_for_electrons_eV_ang3": 80.0}, "LAK, a meta-GGA made for gaps and bonding": {"k_mesh": "6×6×6, shifted off Γ", "spin": "It was run without spin.", "outcome": "Each dopant gives 1 free electron to the host's conduction band, or 1.2×10²¹ cm⁻³.", "undoped_gap_eV": 2.002, "gap_change_eV": -0.102, "conduction_edge": {"shift_eV": -0.149, "weight_kept_percent": 97, "on_the_dopant_percent": 2.5}, "valence_edge": {"shift_eV": -0.047, "weight_kept_percent": 86, "on_the_dopant_percent": 0.3}, "free_electrons": {"with_the_dopant": {"fermi_level_above_the_conduction_edge_eV": 1.235, "fermi_level_above_the_valence_edge_eV": 3.136, "absorption_edge's_rise_eV": 1.366, "optical_mass_in_electron_masses": 0.515, "unscreened_plasma_energy_eV": 1.83}, "undoped_in_a_uniform_background": {"gap_change_eV": -0.003, "fermi_level_above_the_conduction_edge_eV": 1.286, "absorption_edge's_rise_eV": 1.515, "optical_mass_in_electron_masses": 0.508, "unscreened_plasma_energy_eV": 1.84}, "undoped_with_rigid_bands": {"fermi_level_above_the_conduction_edge_eV": 1.285, "absorption_edge's_rise_eV": 1.518, "optical_mass_in_electron_masses": 0.508, "optical_mass_by_axis": {"across c": 0.518, "along c": 0.489}, "unscreened_plasma_energy_eV": 1.84, "states_at_the_fermi_level_per_eV_cm3": 2.3e+21}}, "band_at_the_fermi_surface": {"slope_over_the_undoped_band's": 0.99, "with_only_the_seven_nearest_put_down_to_the_array": 0.98, "with_the_array's_own_slowing": 0.96, "weight_kept_percent": 93, "on_the_dopant_percent": 4.5, "mostly_in_its_shell": "p", "on_the_replaced_atom_when_undoped_percent": 3.3}, "scattering_potential_for_electrons_eV_ang3": 80.0}, "agreement": "The methods agree on the number of free carriers. At the undoped lattice the gap narrows in HSE06, r²SCAN, TASK and LAK. Against the rigid bands', the optical mass changes by no more than 8% in HSE06, r²SCAN, TASK and LAK."}, "run_times": ["PBEsol relaxation of a doped cell in VASP, 6 runs (72 atoms): 498 to 1,216 s each on 8 vCPUs (AMD EPYC, Intel Xeon).", "r²SCAN relaxation of a doped cell in VASP, 2 runs (72 atoms): 968 to 4,189 s each on 32 vCPUs (AMD EPYC, Intel Xeon).", "r²SCAN relaxation of a doped cell in VASP (32 atoms): 556 s on 16 vCPUs (Intel Xeon).", "r²SCAN bands of the doped cell in VASP (32 atoms): 931 s on 16 vCPUs (AMD EPYC).", "r²SCAN stress of the doped cell in VASP (32 atoms): 979 s on 16 vCPUs (Intel Xeon).", "r²SCAN stress of the undoped cell in VASP (32 atoms): 961 s on 16 vCPUs (AMD EPYC).", "r²SCAN bands of the undoped cell in VASP (32 atoms): 625 s on 16 vCPUs (AMD EPYC).", "r²SCAN bands of the undoped cell with carriers in a uniform background in VASP (32 atoms): 405 s on 16 vCPUs (AMD EPYC).", "TASK bands of the doped cell in VASP (32 atoms): 954 s on 16 vCPUs (AMD EPYC).", "TASK bands of the undoped cell in VASP (32 atoms): 561 s on 16 vCPUs (Intel Xeon).", "TASK bands of the undoped cell with carriers in a uniform background in VASP (32 atoms): 552 s on 16 vCPUs (Intel Xeon).", "LAK bands of the doped cell in VASP (32 atoms): 988 s on 16 vCPUs (AMD EPYC).", "LAK bands of the undoped cell in VASP (32 atoms): 917 s on 16 vCPUs (AMD EPYC).", "LAK bands of the undoped cell with carriers in a uniform background in VASP (32 atoms): 751 s on 16 vCPUs (AMD EPYC).", "HSE06 bands of the doped cell in VASP (32 atoms): 6,948 s on 32 vCPUs (AMD EPYC).", "HSE06 bands of the undoped cell in VASP (32 atoms): 6,590 s on 32 vCPUs (AMD EPYC).", "HSE06 bands of the undoped cell with carriers in a uniform background in VASP (32 atoms): 5,479 s on 32 vCPUs (AMD EPYC)."]}